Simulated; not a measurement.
{"material": "Al₀.₁₈₇₅Ga₀.₈₁₂₅N/In₀.₀₆₂₅Al₀.₉₃₇₅N on GaN(0001)", "family": "junctions of wurtzite nitrides and oxides", "design": {"substrate": "GaN", "face": "0001", "first": "Al0.1875Ga0.8125N", "second": "In0.0625Al0.9375N"}, "junction": "Al₀.₁₈₇₅Ga₀.₈₁₂₅N/In₀.₀₆₂₅Al₀.₉₃₇₅N on GaN(0001)", "substrate": "GaN", "face": "0001", "method": "VASP. Each layer is strained to the substrate's lattice and relaxed in r²SCAN+rVV10. Its band edges are HSE06's, plus the shift that spin–orbit coupling gives the valence edge in r²SCAN. A superlattice of the two, relaxed in r²SCAN, lines them up. An alloy's conduction edge is the centre of its lowest unfolded valley.", "check_against_measurements": {"summary": "Against ten measured wurtzite junctions, all with GaN or ZnO as one side, changes in the barrier for holes were worse than predicting none. That comes from ScAlN on GaN, which missed a second-hand value (Jin et al., 2020, as quoted by Lonergan et al., 2026) by 0.79 eV. Our DFT code gives the same barrier within 0.01, and the cause is unchecked. Scandium was left out of these rules after that was seen. The other nine missed by 0.07 on average, where their measured barriers average only 0.11 and none is over 0.25, so they miss the bar too. Of four barriers for electrons, two came out at about half the measured value, and one at over twice it. Larger barriers are unchecked, and the gaps weren't scored.", "properties": {"barrier for electrons": {"bar": "missed, with only four measured junctions against the six needed, which were 0.18 eV off on barriers that average 0.33", "least_change_taken_as_resolved": "0.35 eV"}, "barrier for holes": {"bar": "missed, with an error in a change of 0.25 eV, or 0.09 without one junction with scandium, where predicting no change has 0.17 and the bar is half of that", "least_change_taken_as_resolved": "0.35 eV"}}, "failed": {"barrier for holes, counting one junction with scandium, which was then left out of the family": "an error in a change of 0.25 eV, against a bar of 0.09 and 0.17 for predicting no change"}}, "limits": "The atoms are at rest and the interfaces abrupt. Each layer is taken as coherent and uniform, whether or not it could be grown so. This method's gaps are mostly too small, by up to about 0.3 eV in cubic III–V compounds, 0.5 in cubic II–VI ones and 0.9 in ZnO, so it can close a narrow gap that is really open. On this polar face the layers' polarisation gives them fields. The barriers are the steps at the interfaces, without those. An alloy's small cell can split its top valence bands without any strain, which lifts its valence edge. The small cell also mixes the valleys, so the conduction edge can lie 0.3 eV above the cell's lowest level, and is then uncertain by about 0.1. The line-up is the mean over two cuts of the alloy's cell, of which the first is shown.", "definition": "A barrier is the step in energy that a carrier meets in passing from the first layer into the second, as the mean of the superlattice's two interfaces. For electrons it is the second layer's conduction edge less the first's, and for holes the first layer's valence edge less the second's.", "barriers_eV": {"HSE06": {"electrons": 0.761, "holes": 0.381}, "HSE06 with spin–orbit coupling": {"electrons": 0.761, "holes": 0.384}}, "alignment_as_calculated": "of type I, with both carriers in the first layer", "fields_along_0001_in_the_superlattices_layers_MV_per_cm": [-3.8, 3.9], "first_layer": {"material": "Al0.1875Ga0.8125N", "cell": "one special quasirandom structure of 32 atoms", "unstrained_a_by_Vegards_law_A": 3.167, "mean_strain_in_plane_percent": 0.47, "strain_along_growth_axis_percent": -0.15, "mean_tensile_stress_in_plane_GPa": 2.3, "mean_bond_lengths_A": {"Al–N": 1.901, "Ga–N": 1.951}, "band_gap_eV": {"HSE06": 3.575, "HSE06 with spin–orbit coupling": 3.572}, "HSE06_valleys_above_conduction_edge_eV": {"Γ": [0.0], "U": [1.95, 1.97, 1.95], "K": [2.77], "M": [2.78, 2.81, 2.78]}, "r2SCAN_splitting_of_top_two_valence_bands_by_strain_and_the_cells_low_symmetry_eV": 0.005, "structure_before_relaxing": {"cell_A": [[6.364, 0.0, 0.0], [-3.182, 5.511, 0.0], [0.0, 0.0, 10.255]], "symbols": ["Al", "N", "Ga", "N", "Ga", "N", "Ga", "N", "Ga", "N", "Ga", "N", "Ga", "N", "Ga", "N", "Al", "N", "Ga", "N", "Ga", "N", "Ga", "N", "Ga", "N", "Al", "N", "Ga", "N", "Ga", "N"], "positions_A": [[0.0, 1.837, 1.282], [0.0, 1.837, 3.205], [1.591, 0.919, 3.846], [1.591, 0.919, 0.641], [0.0, 1.837, 6.409], [0.0, 1.837, 8.332], [1.591, 0.919, 8.973], [1.591, 0.919, 5.768], [-1.591, 4.593, 1.282], [-1.591, 4.593, 3.205], [0.0, 3.674, 3.846], [0.0, 3.674, 0.641], [-1.591, 4.593, 6.409], [-1.591, 4.593, 8.332], [0.0, 3.674, 8.973], [0.0, 3.674, 5.768], [3.182, 1.837, 1.282], [3.182, 1.837, 3.205], [4.773, 0.919, 3.846], [4.773, 0.919, 0.641], [3.182, 1.837, 6.409], [3.182, 1.837, 8.332], [4.773, 0.919, 8.973], [4.773, 0.919, 5.768], [1.591, 4.593, 1.282], [1.591, 4.593, 3.205], [3.182, 3.674, 3.846], [3.182, 3.674, 0.641], [1.591, 4.593, 6.409], [1.591, 4.593, 8.332], [3.182, 3.674, 8.973], [3.182, 3.674, 5.768]]}, "structure_after_relaxing": {"cell_A": [[6.364, 0.0, 0.0], [-3.182, 5.511, 0.0], [0.0, 0.0, 10.269]], "symbols": ["Al", "N", "Ga", "N", "Ga", "N", "Ga", "N", "Ga", "N", "Ga", "N", "Ga", "N", "Ga", "N", "Al", "N", "Ga", "N", "Ga", "N", "Ga", "N", "Ga", "N", "Al", "N", "Ga", "N", "Ga", "N"], "positions_A": [[-0.0, 1.835, 1.272], [-0.0, 1.837, 3.161], [1.592, 0.925, 3.822], [1.594, 0.958, 0.695], [0.0, 1.835, 6.41], [-0.0, 1.834, 8.36], [1.593, 0.921, 8.998], [1.591, 0.921, 5.773], [-1.593, 4.591, 1.283], [-1.626, 4.573, 3.236], [-0.0, 3.668, 3.833], [0.0, 3.636, 0.672], [-1.598, 4.591, 6.399], [-1.593, 4.596, 8.357], [-0.0, 3.674, 8.986], [0.0, 3.672, 5.783], [3.182, 1.838, 1.283], [3.182, 1.879, 3.182], [4.772, 0.925, 3.822], [4.77, 0.958, 0.695], [3.182, 1.842, 6.401], [3.182, 1.837, 8.351], [4.771, 0.921, 8.998], [4.773, 0.921, 5.773], [1.593, 4.591, 1.283], [1.626, 4.573, 3.236], [3.182, 3.668, 3.828], [3.182, 3.633, 0.667], [1.598, 4.591, 6.399], [1.593, 4.596, 8.357], [3.182, 3.672, 8.988], [3.182, 3.671, 5.726]]}}, "second_layer": {"material": "In0.0625Al0.9375N", "cell": "one special quasirandom structure of 32 atoms", "unstrained_a_by_Vegards_law_A": 3.129, "mean_strain_in_plane_percent": 1.69, "strain_along_growth_axis_percent": -0.89, "mean_tensile_stress_in_plane_GPa": 7.5, "mean_bond_lengths_A": {"Al–N": 1.911, "In–N": 2.098}, "band_gap_eV": {"HSE06": 4.718, "HSE06 with spin–orbit coupling": 4.718}, "HSE06_valleys_above_conduction_edge_eV": {"Γ": [0.0], "U": [1.27, 1.27, 1.27], "K": [1.58], "M": [1.94, 1.94, 1.94]}, "r2SCAN_splitting_of_top_two_valence_bands_by_strain_and_the_cells_low_symmetry_eV": 0.14, "structure_before_relaxing": {"cell_A": [[6.364, 0.0, 0.0], [-3.182, 5.511, 0.0], [0.0, 0.0, 9.933]], "symbols": ["In", "N", "Al", "N", "Al", "N", "Al", "N", "Al", "N", "Al", "N", "Al", "N", "Al", "N", "Al", "N", "Al", "N", "Al", "N", "Al", "N", "Al", "N", "Al", "N", "Al", "N", "Al", "N"], "positions_A": [[0.0, 1.837, 1.242], [0.0, 1.837, 3.104], [1.591, 0.919, 3.725], [1.591, 0.919, 0.621], [0.0, 1.837, 6.208], [0.0, 1.837, 8.071], [1.591, 0.919, 8.692], [1.591, 0.919, 5.588], [-1.591, 4.593, 1.242], [-1.591, 4.593, 3.104], [0.0, 3.674, 3.725], [0.0, 3.674, 0.621], [-1.591, 4.593, 6.208], [-1.591, 4.593, 8.071], [0.0, 3.674, 8.692], [0.0, 3.674, 5.588], [3.182, 1.837, 1.242], [3.182, 1.837, 3.104], [4.773, 0.919, 3.725], [4.773, 0.919, 0.621], [3.182, 1.837, 6.208], [3.182, 1.837, 8.071], [4.773, 0.919, 8.692], [4.773, 0.919, 5.588], [1.591, 4.593, 1.242], [1.591, 4.593, 3.104], [3.182, 3.674, 3.725], [3.182, 3.674, 0.621], [1.591, 4.593, 6.208], [1.591, 4.593, 8.071], [3.182, 3.674, 8.692], [3.182, 3.674, 5.588]]}, "structure_after_relaxing": {"cell_A": [[6.364, 0.0, 0.0], [-3.182, 5.511, 0.0], [0.0, 0.0, 9.945]], "symbols": ["In", "N", "Al", "N", "Al", "N", "Al", "N", "Al", "N", "Al", "N", "Al", "N", "Al", "N", "Al", "N", "Al", "N", "Al", "N", "Al", "N", "Al", "N", "Al", "N", "Al", "N", "Al", "N"], "positions_A": [[-0.0, 1.837, 1.216], [-0.0, 1.837, 3.35], [1.608, 0.909, 3.757], [1.719, 0.845, 0.572], [-0.0, 1.837, 6.182], [-0.0, 1.837, 8.109], [1.61, 0.907, 8.631], [1.604, 0.911, 5.653], [-1.579, 4.6, 1.208], [-1.586, 4.596, 3.134], [-0.0, 3.694, 3.757], [0.0, 3.822, 0.572], [-1.6, 4.588, 6.194], [-1.604, 4.585, 8.084], [0.0, 3.697, 8.631], [-0.0, 3.689, 5.653], [3.182, 1.823, 1.208], [3.182, 1.831, 3.134], [4.756, 0.909, 3.757], [4.645, 0.845, 0.572], [3.182, 1.847, 6.194], [3.182, 1.853, 8.084], [4.754, 0.907, 8.631], [4.76, 0.911, 5.653], [1.579, 4.6, 1.208], [1.586, 4.596, 3.134], [3.182, 3.674, 3.692], [3.182, 3.674, 0.655], [1.6, 4.588, 6.194], [1.604, 4.585, 8.084], [3.182, 3.674, 8.674], [3.182, 3.674, 5.6]]}}, "superlattice_before_relaxing": {"cell_A": [[6.364, 0.0, 0.0], [-3.182, 5.511, 0.0], [0.0, 0.0, 30.321]], "symbols": ["Al", "N", "Ga", "N", "Ga", "N", "Ga", "N", "Ga", "N", "Ga", "N", "Ga", "N", "Ga", "N", "Al", "N", "Ga", "N", "Ga", "N", "Ga", "N", "Ga", "N", "Al", "N", "Ga", "N", "Ga", "N", "Al", "N", "Ga", "N", "Ga", "N", "Ga", "N", "Al", "N", "Ga", "N", "Ga", "N", "Al", "N", "In", "N", "Al", "N", "Al", "N", "Al", "N", "Al", "N", "Al", "N", "Al", "N", "Al", "N", "Al", "N", "Al", "N", "Al", "N", "Al", "N", "Al", "N", "Al", "N", "Al", "N", "Al", "N", "In", "N", "Al", "N", "Al", "N", "Al", "N", "Al", "N", "Al", "N", "Al", "N", "Al", "N"], "positions_A": [[-0.0, 1.835, 1.272], [-0.0, 1.837, 3.161], [1.592, 0.925, 3.822], [1.594, 0.958, 0.695], [0.0, 1.835, 6.41], [-0.0, 1.834, 8.36], [1.593, 0.921, 8.998], [1.591, 0.921, 5.773], [-1.593, 4.591, 1.283], [-1.626, 4.573, 3.236], [-0.0, 3.668, 3.833], [0.0, 3.636, 0.672], [-1.598, 4.591, 6.399], [-1.593, 4.596, 8.357], [-0.0, 3.674, 8.986], [-0.0, 3.672, 5.783], [3.182, 1.838, 1.283], [3.182, 1.879, 3.182], [4.772, 0.925, 3.822], [4.77, 0.958, 0.695], [3.182, 1.842, 6.401], [3.182, 1.837, 8.351], [4.771, 0.921, 8.998], [4.773, 0.921, 5.773], [1.593, 4.591, 1.283], [1.626, 4.573, 3.236], [3.182, 3.668, 3.828], [3.182, 3.633, 0.667], [1.598, 4.591, 6.399], [1.593, 4.596, 8.357], [3.182, 3.672, 8.988], [3.182, 3.671, 5.726], [-0.0, 1.835, 11.54], [-0.0, 1.837, 13.43], [1.592, 0.925, 14.09], [1.594, 0.958, 10.963], [-1.593, 4.591, 11.552], [-1.626, 4.573, 13.505], [-0.0, 3.668, 14.102], [0.0, 3.636, 10.941], [3.182, 1.838, 11.552], [3.182, 1.879, 13.45], [4.772, 0.925, 14.09], [4.77, 0.958, 10.963], [1.593, 4.591, 11.552], [1.626, 4.573, 13.505], [3.182, 3.668, 14.097], [3.182, 3.633, 10.936], [-0.0, 1.837, 16.619], [-0.0, 1.837, 18.753], [1.608, 0.909, 19.16], [1.719, 0.845, 15.975], [-0.0, 1.837, 21.585], [-0.0, 1.837, 23.512], [1.61, 0.907, 24.034], [1.604, 0.911, 21.056], [-1.579, 4.6, 16.611], [-1.586, 4.596, 18.537], [-0.0, 3.694, 19.16], [-0.0, 3.822, 15.975], [-1.6, 4.588, 21.597], [-1.604, 4.585, 23.487], [-0.0, 3.697, 24.034], [-0.0, 3.689, 21.056], [3.182, 1.823, 16.611], [3.182, 1.831, 18.537], [4.756, 0.909, 19.16], [4.645, 0.845, 15.975], [3.182, 1.847, 21.597], [3.182, 1.853, 23.487], [4.754, 0.907, 24.034], [4.76, 0.911, 21.056], [1.579, 4.6, 16.611], [1.586, 4.596, 18.537], [3.182, 3.674, 19.095], [3.182, 3.674, 16.058], [1.6, 4.588, 21.597], [1.604, 4.585, 23.487], [3.182, 3.674, 24.077], [3.182, 3.674, 21.003], [-0.0, 1.837, 26.564], [-0.0, 1.837, 28.698], [1.608, 0.909, 29.105], [1.719, 0.845, 25.92], [-1.579, 4.6, 26.556], [-1.586, 4.596, 28.482], [-0.0, 3.694, 29.105], [-0.0, 3.822, 25.92], [3.182, 1.823, 26.556], [3.182, 1.831, 28.482], [4.756, 0.909, 29.105], [4.645, 0.845, 25.92], [1.579, 4.6, 26.556], [1.586, 4.596, 28.482], [3.182, 3.674, 29.04], [3.182, 3.674, 26.003]]}, "superlattice_after_relaxing": {"cell_A": [[6.364, 0.0, 0.0], [-3.182, 5.511, 0.0], [0.0, 0.0, 30.321]], "symbols": ["Al", "N", "Ga", "N", "Ga", "N", "Ga", "N", "Ga", "N", "Ga", "N", "Ga", "N", "Ga", "N", "Al", "N", "Ga", "N", "Ga", "N", "Ga", "N", "Ga", "N", "Al", "N", "Ga", "N", "Ga", "N", "Al", "N", "Ga", "N", "Ga", "N", "Ga", "N", "Al", "N", "Ga", "N", "Ga", "N", "Al", "N", "In", "N", "Al", "N", "Al", "N", "Al", "N", "Al", "N", "Al", "N", "Al", "N", "Al", "N", "Al", "N", "Al", "N", "Al", "N", "Al", "N", "Al", "N", "Al", "N", "Al", "N", "Al", "N", "In", "N", "Al", "N", "Al", "N", "Al", "N", "Al", "N", "Al", "N", "Al", "N", "Al", "N"], "positions_A": [[0.0, 1.836, 1.241], [0.0, 1.837, 3.146], [1.589, 0.927, 3.808], [1.608, 0.95, 0.698], [0.0, 1.834, 6.399], [0.0, 1.833, 8.356], [1.592, 0.92, 8.985], [1.59, 0.921, 5.768], [-1.598, 4.589, 1.29], [-1.63, 4.571, 3.244], [-0.0, 3.665, 3.819], [-0.0, 3.654, 0.68], [-1.595, 4.592, 6.386], [-1.591, 4.595, 8.352], [0.0, 3.671, 8.975], [-0.0, 3.67, 5.778], [3.182, 1.843, 1.284], [3.182, 1.884, 3.185], [4.775, 0.927, 3.808], [4.756, 0.95, 0.698], [3.182, 1.838, 6.387], [3.182, 1.833, 8.345], [4.772, 0.92, 8.985], [4.774, 0.921, 5.768], [1.598, 4.589, 1.29], [1.63, 4.571, 3.244], [3.182, 3.667, 3.831], [3.182, 3.632, 0.636], [1.595, 4.592, 6.386], [1.591, 4.595, 8.352], [3.182, 3.67, 8.965], [3.182, 3.67, 5.731], [0.0, 1.833, 11.535], [-0.0, 1.837, 13.444], [1.613, 0.913, 14.053], [1.591, 0.957, 10.958], [-1.6, 4.587, 11.524], [-1.636, 4.567, 13.477], [-0.0, 3.693, 14.062], [-0.0, 3.632, 10.937], [3.182, 1.841, 11.524], [3.182, 1.89, 13.423], [4.751, 0.913, 14.053], [4.773, 0.957, 10.958], [1.6, 4.587, 11.524], [1.636, 4.567, 13.477], [3.182, 3.667, 14.095], [3.182, 3.63, 10.913], [-0.0, 1.835, 16.636], [-0.0, 1.838, 18.761], [1.607, 0.91, 19.171], [1.723, 0.846, 15.999], [0.0, 1.839, 21.598], [0.0, 1.838, 23.516], [1.61, 0.908, 24.049], [1.604, 0.912, 21.059], [-1.586, 4.597, 16.621], [-1.589, 4.596, 18.54], [-0.0, 3.695, 19.169], [-0.0, 3.823, 16.005], [-1.599, 4.589, 21.61], [-1.604, 4.586, 23.492], [0.0, 3.697, 24.051], [0.0, 3.691, 21.058], [3.182, 1.831, 16.626], [3.182, 1.835, 18.543], [4.757, 0.91, 19.171], [4.641, 0.846, 15.998], [3.182, 1.847, 21.61], [3.182, 1.854, 23.492], [4.754, 0.908, 24.049], [4.76, 0.912, 21.059], [1.586, 4.597, 16.621], [1.589, 4.596, 18.54], [3.182, 3.676, 19.113], [3.182, 3.671, 16.028], [1.599, 4.589, 21.61], [1.604, 4.586, 23.492], [3.182, 3.675, 24.093], [3.182, 3.676, 21.01], [0.0, 1.836, 26.582], [0.0, 1.835, 28.706], [1.61, 0.911, 29.125], [1.719, 0.844, 25.926], [-1.579, 4.601, 26.574], [-1.587, 4.598, 28.494], [0.0, 3.694, 29.118], [0.0, 3.823, 25.93], [3.182, 1.823, 26.57], [3.182, 1.83, 28.486], [4.754, 0.911, 29.125], [4.645, 0.845, 25.926], [1.579, 4.601, 26.574], [1.587, 4.598, 28.494], [3.182, 3.671, 29.057], [3.182, 3.675, 26.01]]}, "run_times": ["r²SCAN+rVV10 relaxation of a strained layer in VASP, 2 runs (32 atoms): 1,321 to 2,095 s each on 16 vCPUs (Intel Xeon).", "r²SCAN and HSE06 levels of a strained layer in VASP, 2 runs (32 atoms): 940 to 1,889 s each on 16 vCPUs (AMD EPYC).", "r²SCAN levels of a strained layer, without and with spin–orbit coupling, in VASP, 2 runs (32 atoms): 474 to 968 s each on 16 vCPUs (AMD EPYC, Intel Xeon).", "r²SCAN relaxation of the superlattice in VASP, 2 runs (96 atoms): 2,236 to 2,554 s each on 60 vCPUs (AMD EPYC, Intel Xeon)."]}